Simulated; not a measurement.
{"formula": "Bi2Sn3S6", "space_group": "C2/m", "property": "electric field gradients and quadrupole couplings", "method": {"name": "r²SCAN+rVV10", "program": "dft", "known_error": "In our tests on 74 crystals, 83 quadrupole couplings of various elements lay typically 10% from the measured ones, and within 25% four times in five, though small ones can be far off."}, "notes": ["The gradients are for atoms at rest. Vzz is the tensor's principal value of largest size. A coupling is the size of eQVzz/h, for the isotope's tabulated quadrupole moment Q (Stone, IAEA, INDC(NDS)-0833, 2021, and for Bi arXiv:2503.19488). A site's number counts its element's sites in the structure's order. The gradients are calculated with harder PAW data than usual, which can change the gradients at elements other than Bi by about a tenth.", "Spin–orbit coupling is left out, which can move the gradients at and beside Bi and Sn. In our tests it moved some heavy elements' by next to nothing, and Bi's in Bi₂Se₃ by over half.", "The remaining notes are on the crystal's structure and ground state.", "The ground state's two gaps alone don't show whether spin–orbit coupling has inverted the bands.", "Without spin–orbit coupling, the gap in r²SCAN+rVV10 of a compound of Pb, Bi or Po can be far wider than the real one, as it is in PbTe and Bi₂Te₃.", "With spin–orbit coupling a gap in r²SCAN+rVV10 is usually too narrow, unless the bands are inverted, so it needn't be nearer the real one than the gap without."], "caution": "Some of these results are doubtful; see the notes after them.", "values": {"sites": {"Bi1": {"Vzz_1e21_V_per_m2": -10.8, "asymmetry": 0.01, "Vzz_axis": "towards a neighbouring S", "isotope": "209Bi", "quadrupole_coupling_size_MHz": 110, "highest_NQR_line_MHz": 18.4}, "Bi2": {"Vzz_1e21_V_per_m2": 0.86, "asymmetry": 0.87, "Vzz_axis": "at 14° to its shortest bond (to S)", "isotope": "209Bi", "quadrupole_coupling_size_MHz": 8.76, "highest_NQR_line_MHz": 1.37}, "Sn1": {"Vzz_1e21_V_per_m2": 6.89, "asymmetry": 0.5}, "Sn2": {"Vzz_1e21_V_per_m2": -10.2, "asymmetry": 0.53}, "Sn3": {"Vzz_1e21_V_per_m2": -14.4, "asymmetry": 0.06}, "S1": {"Vzz_1e21_V_per_m2": -2.1, "asymmetry": 0.85, "isotope": "33S", "quadrupole_coupling_size_MHz": 3.53, "highest_NQR_line_MHz": 1.96}, "S2": {"Vzz_1e21_V_per_m2": 3.07, "asymmetry": 0.72, "isotope": "33S", "quadrupole_coupling_size_MHz": 5.15, "highest_NQR_line_MHz": 2.79}, "S3": {"Vzz_1e21_V_per_m2": 2.77, "asymmetry": 0.18, "isotope": "33S", "quadrupole_coupling_size_MHz": 4.65, "highest_NQR_line_MHz": 2.34}, "S4": {"Vzz_1e21_V_per_m2": -2.77, "asymmetry": 0.32, "isotope": "33S", "quadrupole_coupling_size_MHz": 4.64, "highest_NQR_line_MHz": 2.36}, "S5": {"Vzz_1e21_V_per_m2": -6.97, "asymmetry": 0.24, "isotope": "33S", "quadrupole_coupling_size_MHz": 11.7, "highest_NQR_line_MHz": 5.9}, "S6": {"Vzz_1e21_V_per_m2": -1.82, "asymmetry": 0.94, "isotope": "33S", "quadrupole_coupling_size_MHz": 3.06, "highest_NQR_line_MHz": 1.74}, "S7": {"Vzz_1e21_V_per_m2": -1.82, "asymmetry": 0.45, "isotope": "33S", "quadrupole_coupling_size_MHz": 3.06, "highest_NQR_line_MHz": 1.58}}}, "structure": {"cell": {"a": 13.348, "b": 4.039, "c": 20.783, "beta": 91.71}, "sites": [["Bi", "4i", 0.0964, 0, 0.132], ["Bi", "4i", 0.3565, 0, 0.4507], ["Sn", "4i", 0.0732, 0, 0.3689], ["Sn", "4i", 0.1894, 0, 0.7622], ["Sn", "4i", 0.3648, 0, 0.0487], ["S", "2a", 0, 0, 0], ["S", "2c", 0, 0, 0.5], ["S", "4i", 0.1753, 0, 0.2512], ["S", "4i", 0.252, 0, 0.8892], ["S", "4i", 0.271, 0, 0.5854], ["S", "4i", 0.4451, 0, 0.337], ["S", "4i", 0.4633, 0, 0.1592]], "relaxed_in": "r²SCAN+rVV10", "starting_structure": "a guess, made by putting other elements into another crystal's structure, and relaxing or resizing it with learned potentials"}, "ground_state": {"method": "r²SCAN+rVV10", "program": "dft", "energy_above_hull_meV_per_atom": 43, "magnetic_order": "none"}, "notes_on_the_results": {"notes": ["By Löwdin's projections, Bi1's p orbital along the axis of Vzz holds 0.74 electrons, and the two across it 0.72 each on average; Bi2's p orbital along the axis of Vzz holds 0.73 electrons, and the two across it 0.74 each on average. These counts move charge from anions to cations, so they compare only between sites with like neighbours, and to about 0.03 electron. In our tests an imbalance of under 0.2 electron followed the gradient poorly.", "Where the asymmetry is near 1, Vzz's sign and axis say little."]}, "run_times": {"this_property": ["r²SCAN+rVV10 single point with electric field gradients (22 atoms, 80 k-points, 800 eV cutoff): 49 s on 16 vCPUs (AMD EPYC).", "r²SCAN+rVV10 single point (22 atoms, 80 k-points): 24 s on 16 vCPUs (AMD EPYC).", "Together these used 19 vCPU-minutes."]}}